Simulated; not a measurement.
{"formula": "KMnHP3O10", "space_group": "P-1", "property": "orbital make-up of the electronic states", "method": {"name": "r²SCAN+U (U = 1.7 eV on Mn), with Löwdin's projections of the states", "program": "our DFT code", "known_error": "In our tests on eleven compounds of Cr to Ni, VASP's U, which acts on other orbitals than our DFT code's, gave the d states 1 to 9 points more of the valence edge, in one made the lowest empty state another band's, and moved the d states' centre up by up to 0.4 eV and the anion's p down by up to 0.6 in the five where those were compared, while another choice of orbitals often changes a share by 10 to 60% of itself."}, "notes": ["Our DFT code projects the states on free atoms' orbitals, made orthogonal by Löwdin's method, and our own script averages over energy, so counts and shares are approximate.", "A shell's centre is the mean energy of the middle 80% of its filled states, over all its element's atoms, and its marks are the means around their 10% and 90% points. Its count includes its share of the bonds, so a formally empty shell has one too.", "Energies are from the valence-band top, and states are counted down to −12 eV, or −17 for K 3p. A shell may have gaps between its marks, so its centre is a mean and needn't be a level. Weight in a distant band can pull a mark far out, and the centre too.", "The U lowers the filled states of the shell that it acts on and raises the empty ones, so these figures depend on its size.", "The shares of the highest filled and the lowest empty state are means over any states that are degenerate with them. Those within 0.3 eV can differ, since a flatter band nearby can outweigh that state.", "The rest of the states lies in shells that aren't named, such as most elements' outer s, or in no orbital, as between the atoms. Most metals' empty p shells aren't projected on, so their neighbours' counts and shares take in part of that weight.", "The remaining notes are on the crystal's structure and ground state.", "In our tests on oxides, the gap in r²SCAN with a U missed measured ones by 0.5 eV on average, and was about as often too wide as too narrow.", "r²SCAN+U can choose the wrong magnetic order, or give one to a crystal that really has none."], "caution": "Some of these results are doubtful; see the notes after them.", "structure": {"cell": {"a": 7.184, "b": 7.314, "c": 9.189, "alpha": 71.38, "beta": 73.66, "gamma": 70.36}, "sites": [["K", "2i", 0.0719, 0.4581, 0.2411], ["Mn", "1a", 0, 0, 0], ["Mn", "1h", 0.5, 0.5, 0.5], ["H", "1b", 0, 0, 0.5], ["H", "1e", 0.5, 0.5, 0], ["P", "2i", 0.2409, 0.8837, 0.2863], ["P", "2i", 0.3359, 0.6916, 0.7962], ["P", "2i", 0.3526, 0.1042, 0.7151], ["O", "2i", 0.0969, 0.041, 0.3705], ["O", "2i", 0.1392, 0.7276, 0.9106], ["O", "2i", 0.1798, 0.1474, 0.8494], ["O", "2i", 0.1831, 0.885, 0.1402], ["O", "2i", 0.2823, 0.6725, 0.3911], ["O", "2i", 0.3324, 0.5736, 0.6876], ["O", "2i", 0.3477, 0.2661, 0.5681], ["O", "2i", 0.3604, 0.9052, 0.6786], ["O", "2i", 0.4484, 0.9478, 0.2202], ["O", "2i", 0.4776, 0.395, 0.1301]], "relaxed_in": "r²SCAN+U (U = 1.7 eV on Mn)", "starting_structure": "a calculated one from the Materials Project"}, "values": {"filled_shells": {"K 3p": {"electrons_per_atom": 6.0, "centre_eV": -11.66, "lower_mark_eV": -11.7, "upper_mark_eV": -11.6}, "Mn 3d": {"electrons_per_atom": 4.8, "centre_eV": -3.67, "lower_mark_eV": -6.4, "upper_mark_eV": -0.9}, "H 1s": {"electrons_per_atom": 0.4, "centre_eV": -8.3, "lower_mark_eV": -10.3, "upper_mark_eV": -5.7}, "P 3p": {"electrons_per_atom": 1.1, "centre_eV": -6.28, "lower_mark_eV": -10.3, "upper_mark_eV": -2.8}, "O 2p": {"electrons_per_atom": 5.0, "centre_eV": -3.74, "lower_mark_eV": -7.9, "upper_mark_eV": -1.4}}, "shares_within_0.3_eV_of_the_valence_band_top_percent": {"O 2p": 52, "Mn 3d": 41, "P 3p": 2, "the rest": 6}, "shares_within_0.3_eV_of_the_conduction_band_bottom_percent": {"Mn 3d": 59, "O 2p": 30, "P 3p": 2, "the rest": 10}, "shares_of_the_highest_filled_state_percent": {"O 2p": 51, "Mn 3d": 42, "P 3p": 2, "the rest": 6}, "shares_of_the_lowest_empty_state_percent": {"Mn 3d": 60, "O 2p": 28, "P 3p": 1, "the rest": 11}, "other_spins_edge_below_the_valence_band_top_eV": 0.87, "other_spins_edge_above_the_conduction_band_bottom_eV": 2.17, "top_and_bottom_have_opposite_spins": false}, "ground_state": {"method": "r²SCAN+U", "program": "our DFT code", "energy_above_hull_meV_per_atom": 0, "magnetic_order": "ferromagnetic", "kind_of_order_is_decided_in_this_method": false}, "notes_on_the_results": {"notes": ["What a shell has below the lowest energy that is counted, as in the 2s bands of N, O and F, is left out, so its count can be short. That limit may run through a band here, so the marks and centres of H 1s and P 3p may depend on it.", "The highest energy at which K 3p holds most of the states is −11.57 eV, and the next band begins 0.05 eV above that.", "The remaining notes are on the crystal's structure and ground state.", "The magnetic order is undecided, since the lowest states are too close to rank with confidence.", "The electrons with a U may settle in several states, and this is the lowest that a search found in this cell."]}, "run_times": {"this_property": ["Our DFT code, r²SCAN+U single point with density of states (32 atoms, 48 k-points, 567-point k-mesh for the density of states, spin-polarised): 3.6 min on 16 vCPUs (AMD EPYC)."]}}